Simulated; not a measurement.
{"formula": "Li2S", "space_group": "Fm-3m", "property": "band gap under pressure", "method": {"name": "r²SCAN, from cells of slightly less and more volume with the shape and atoms relaxed, at 0 K", "program": "dft", "known_error": "In our tests of r²SCAN on nine mostly stiff crystals without moments, the gap's dE/d ln V was on average 1.0 eV from the measured one and its dE/dP 7 meV per GPa, though a soft crystal's error per GPa can be many times that."}, "notes": ["The remaining notes are on the crystal's structure and ground state.", "The gap in r²SCAN is typically 20 to 30% too narrow, by our tests."], "caution": "Some of these results are doubtful; see the notes after them.", "structure": {"cell": {"a": 5.69}, "sites": [["Li", "8c", 0.25, 0.25, 0.25], ["S", "4a", 0, 0, 0]], "relaxed_in": "r²SCAN", "starting_structure": "a measured one from the Crystallography Open Database"}, "values": {"gap_slope_with_pressure_meV_per_GPa": -14.4, "gap_slope_with_log_volume_eV": 0.61, "least_direct_gap_slope_with_log_volume_eV": -5.48, "hydrostatic_bulk_modulus_GPa": 42.4}, "measured": ["Measured: bulk modulus 41 GPa.", "Measured: bulk modulus 52 GPa."], "ground_state": {"method": "r²SCAN", "program": "dft", "energy_above_hull_meV_per_atom": 0, "band_gap_eV": 3.87, "magnetic_order": "none"}, "notes_on_the_results": {"notes": ["With 2% less and more volume (steps of 0.02 in ln V), and the shape and atoms relaxed, the pressure changes by +0.88 and −0.82 GPa, which is a bulk modulus of 42.4 GPa.", "The r²SCAN gap changes by −13 meV when squeezed and by +12 meV when stretched, so dE/d ln V is 0.61 eV and dE/dP is −14.4 meV per GPa.", "The least direct gap changes by +111 meV when squeezed and by −109 meV when stretched, so its dE/d ln V is −5.48 eV and its dE/dP is 129.2 meV per GPa.", "A slope of under 1 eV in the volume is within the method's error, so even its sign is unsure."]}, "run_times": {"this_property": ["r²SCAN relaxation in a fixed cell, 3 runs (3 atoms, 9×9×9 k-mesh, 1 step): 4 s each on 4 vCPUs (AMD EPYC), summing to 12 s.", "r²SCAN single point with band energies, 3 runs (3 atoms, 6×6×6 k-mesh, bands at 33 k-points): 4 to 5 s each on 4 vCPUs (AMD EPYC), summing to 13 s.", "Together these used 1.7 vCPU-minutes."]}}